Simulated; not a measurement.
{"formula": "Cs2KMnF6", "space_group": "I4/mmm", "property": "magnetic ordering temperature, exchange couplings and magnons", "method": {"name": "r²SCAN+U (U = 1.7 eV on Mn) fit to collinear orders' energies, with a classical Monte Carlo", "program": "The DFT code and UppASD 6.0.2", "known_error": "On oxides and fluorides with a U it was mostly too low, and came within a quarter of the measured ordering temperature for 7 of 9 in our first test but only 1 of 11 in a second, where it gave 0.1 to 2 times the measured one, and it was far too high for a ferromagnetic iodide."}, "notes": ["These values belong to the calculated collinear order, which may well not be the real one, and another order would have others.", "The couplings are from the energies of collinear orders, with the relaxed crystal held. 14 runs were made, in cells of up to 40 atoms. The k-meshes have 12 to 36 points.", "The model leaves out anisotropy, which can hold a collinear order against a small gain.", "The Curie–Weiss temperature is much rougher than an ordering temperature, and can have the wrong sign where couplings compete.", "A coupling's neighbours are the number of such pairs that an atom of its first site has, on average.", "With the same couplings, quantum spins S would have mean-field and Curie–Weiss temperatures (S + 1)/S times as large as these classical ones.", "With a U the couplings and magnons may still be too strong. Classical spins order too low, which can hide that in the temperature.", "The remaining notes are on the crystal's structure and ground state.", "In our tests on five chlorides and bromides, the gap in r²SCAN with a U was up to 1.5 eV too narrow. We have tested no fluoride, whose gap may be several eV too narrow.", "r²SCAN+U can choose the wrong magnetic order, or give one to a crystal that really has none.", "With a U, an order of the d orbitals can distort a crystal far more than it really does."], "caution": "Some of these results are doubtful; see the notes after them.", "structure": {"cell": {"a": 6.293, "c": 9.332}, "sites": [["Cs", "4d", 0, 0.5, 0.25], ["K", "2a", 0, 0, 0], ["Mn", "2b", 0, 0, 0.5], ["F", "4e", 0, 0, 0.2743], ["F", "8h", 0.2893, 0.2893, 0]], "relaxed_in": "r²SCAN+U (U = 1.7 eV on Mn)", "starting_structure": "a calculated one from the Materials Project"}, "values": {"curie_temperature_K": null, "mean_field_temperature_K": null, "curie_weiss_temperature_K": -0.21, "model_keeps_the_order": false, "magnon_bandwidth_meV": null, "mean_spins_with_what_they_induce_μB": {"Mn": 4.0}, "chief_couplings": [{"pair": "Mn–Mn", "distance_Å": 6.29, "neighbours": 4, "J_meV": -0.01}, {"pair": "Mn–Mn", "distance_Å": 6.45, "neighbours": 8, "J_meV": 0.0}, {"pair": "Mn–Mn", "distance_Å": 8.9, "neighbours": 4, "J_meV": 0.01}, {"pair": "Mn–Mn", "distance_Å": 9.33, "neighbours": 2, "J_meV": -0.03}]}, "measured": ["Measured: Curie-Weiss temperature -5 K (powder, magnetic susceptibility)."], "ground_state": {"method": "r²SCAN+U", "program": "dft", "energy_above_hull_meV_per_atom": 0, "magnetic_order": "ferromagnetic", "kind_of_order_is_decided_in_this_method": false}, "notes_on_the_results": {"notes": ["They are fitted to E = −Σ J e·e over pairs of unit vectors, so a positive J favours parallel spins. There are 4 couplings, out to 9.3 Å, which take in those of longer bonds. The fit misses the energies by 0.00 meV per spin, where those energies span 0.13 meV per spin. One of the orders lies 0.11 meV per spin below the calculated order.", "All of one atom's couplings add up to: Mn −0.05 meV.", "Cooled in UppASD, the model ends in a spiral or canted state, 0.11 meV per spin below this order. In that state the Mn–Mn pairs at 6.29 Å that are parallel in this order have a mean cosine of −1.00, and the Mn–Mn pairs at 9.33 Å that are parallel in this order have a mean cosine of −1.00.", "In a classical Monte Carlo (UppASD) the cooled state orders at 0.49 K, against 0.61 K in mean field. Since that state isn't the collinear order that was calculated, neither of its temperatures is given as a value. The order's stiffness depends on distant couplings, which stand in for all longer ones, so the Monte Carlo's figure is rough.", "The remaining notes are on the crystal's structure and ground state.", "The crystal's relaxation began in space group Fm-3m with 10 atoms in the primitive cell, and didn't keep that symmetry.", "The magnetic order is undecided, since the lowest states are too close to rank with confidence."]}, "run_times": {"this_property": ["r²SCAN+U single point, 10 runs (spin-polarised): from 17 s (20 atoms, 36 k-points) to 45 s (40 atoms, 16 k-points) on 4 vCPUs (AMD EPYC), summing to 4.7 min.", "r²SCAN+U single point, 4 runs (40 atoms, spin-polarised): from 13 s to 17 s (both of those: 16 k-points) on 16 vCPUs (AMD EPYC), summing to 60 s.", "UppASD, classical Heisenberg Monte Carlo temperature scan with the model's ground state (1 spin and 9 couplings per cell, supercells of some thousands of spins): 26 s on 16 vCPUs (AMD EPYC).", "Together these used 42 vCPU-minutes."]}}